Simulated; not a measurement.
{"formula": "RbBeF3", "space_group": "P2_12_12_1", "property": "Raman spectrum", "method": {"name": "harmonic modes at Γ, from force constants, Born charges and Raman tensors by perturbation theory in r²SCAN, with Placzek's formula for a powder's areas at 532 nm and 300 K, off resonance", "program": "The DFT code, with our own scripts for the modes, their symmetries and their areas", "known_error": "In our tests on 40 insulators, half of 110 measured Raman lines were met within 1.4%, and nine in ten within 7%; the line of largest area was the one that is measured strongest in 8 of 10 crystals (whose spectra we took from memory), and no efficiency was set against a measured one."}, "notes": ["Strongest means of largest area. Widths aren't calculated, and a narrow line may stand taller.", "Only a few kinds of bond are examined in naming a mode's motion, so it may also stretch others.", "Stability away from Γ wasn't calculated.", "The remaining notes are on the crystal's structure and ground state.", "The gap of a halide in r²SCAN is typically 25 to 35% too narrow, by our tests."], "caution": "Some of these results are doubtful; see the notes after them.", "structure": {"cell": {"a": 4.612, "b": 5.71, "c": 12.288}, "sites": [["Rb", "4a", 0.2285, 0.1934, 0.3577], ["Be", "4a", 0.1679, 0.7869, 0.57], ["F", "4a", 0.1705, 0.2761, 0.9593], ["F", "4a", 0.2312, 0.6016, 0.6546], ["F", "4a", 0.237, 0.0366, 0.6018]], "relaxed_in": "r²SCAN", "starting_structure": "a calculated one from the Materials Cloud three-dimensional crystals database, as copied in the data set Massive Atomic Diversity"}, "values": {"lines_allowed_by_symmetry": 57, "strongest_line_cm-1": 456, "strongest_line_percent_of_area": 39, "strongest_line_efficiency_1e-9_per_cm_per_sr": 4.8, "total_efficiency_1e-9_per_cm_per_sr": 12, "lines": [{"frequency_cm-1": 20, "symmetry": "B1", "area_percent_of_strongest": null, "kinetic_energy_and_motion": "Rb 51%, F 44%"}, {"frequency_cm-1": 31, "symmetry": "A", "area_percent_of_strongest": null, "kinetic_energy_and_motion": "Rb 54%, F 39%"}, {"frequency_cm-1": 34, "symmetry": "B2", "area_percent_of_strongest": null, "kinetic_energy_and_motion": "F 57%, Rb 42%"}, {"frequency_cm-1": 38, "symmetry": "A", "area_percent_of_strongest": null, "kinetic_energy_and_motion": "Rb 53%, F 45%"}, {"frequency_cm-1": 43, "symmetry": "B3", "area_percent_of_strongest": null, "kinetic_energy_and_motion": "Rb 58%, F 40%"}, {"frequency_cm-1": 53, "symmetry": "B1", "area_percent_of_strongest": "<1", "kinetic_energy_and_motion": "F 75%, Rb 21%"}, {"frequency_cm-1": 67, "symmetry": "A", "area_percent_of_strongest": 11, "kinetic_energy_and_motion": "Rb 90%"}, {"frequency_cm-1": 70, "symmetry": "B1", "area_percent_of_strongest": "<1", "kinetic_energy_and_motion": "Rb 91%"}, {"frequency_cm-1": 76, "symmetry": "B2", "area_percent_of_strongest": 1, "kinetic_energy_and_motion": "Rb 91%"}, {"frequency_cm-1": 82, "symmetry": "B3", "area_percent_of_strongest": "<1", "kinetic_energy_and_motion": "Rb 50%, F 48%"}, {"frequency_cm-1": 87, "symmetry": "B2", "area_percent_of_strongest": "<1", "kinetic_energy_and_motion": "Rb 47%, F 46%"}, {"frequency_cm-1": 94, "symmetry": "A", "area_percent_of_strongest": 1, "kinetic_energy_and_motion": "F 58%, Rb 38%"}, {"frequency_cm-1": 96, "symmetry": "B3", "area_percent_of_strongest": 8, "kinetic_energy_and_motion": "Rb 75%, F 24%"}, {"frequency_cm-1": 103, "symmetry": "B2", "area_percent_of_strongest": "<1", "kinetic_energy_and_motion": "F 71%, Rb 20%"}, {"frequency_cm-1": 111, "symmetry": "A", "area_percent_of_strongest": 2, "kinetic_energy_and_motion": "F 87%"}, {"frequency_cm-1": 113, "symmetry": "B3", "area_percent_of_strongest": 1, "kinetic_energy_and_motion": "F 82%"}, {"frequency_cm-1": 116, "symmetry": "B1", "area_percent_of_strongest": 2, "kinetic_energy_and_motion": "Rb 53%, F 42%"}, {"frequency_cm-1": 123, "symmetry": "B3", "area_percent_of_strongest": "<1", "kinetic_energy_and_motion": "F 65%, Rb 29%"}, {"frequency_cm-1": 124, "symmetry": "A", "area_percent_of_strongest": 3, "kinetic_energy_and_motion": "F 57%, Rb 38%"}, {"frequency_cm-1": 130, "symmetry": "B1", "area_percent_of_strongest": "<1", "kinetic_energy_and_motion": "F 74%, Rb 22%"}, {"frequency_cm-1": 131, "symmetry": "B2", "area_percent_of_strongest": "<1", "kinetic_energy_and_motion": "F 58%, Rb 38%"}, {"frequency_cm-1": 155, "symmetry": "A", "area_percent_of_strongest": 14, "kinetic_energy_and_motion": "F 81%"}, {"frequency_cm-1": 165, "symmetry": "B3", "area_percent_of_strongest": "<1", "kinetic_energy_and_motion": "F 81%"}, {"frequency_cm-1": 194, "symmetry": "B1", "area_percent_of_strongest": 8, "kinetic_energy_and_motion": "F 93%"}, {"frequency_cm-1": 194, "symmetry": "B2", "area_percent_of_strongest": 1, "kinetic_energy_and_motion": "F 95%"}, {"frequency_cm-1": 208, "symmetry": "B2", "area_percent_of_strongest": 4, "kinetic_energy_and_motion": "F 96%"}, {"frequency_cm-1": 210, "symmetry": "B1", "area_percent_of_strongest": 29, "kinetic_energy_and_motion": "F 97%"}, {"frequency_cm-1": 266, "symmetry": "A", "area_percent_of_strongest": 16, "kinetic_energy_and_motion": "F 98%"}, {"frequency_cm-1": 272, "symmetry": "B3", "area_percent_of_strongest": 5, "kinetic_energy_and_motion": "F 97%"}, {"frequency_cm-1": 282, "symmetry": "A", "area_percent_of_strongest": 5, "kinetic_energy_and_motion": "F 99%"}, {"frequency_cm-1": 287, "symmetry": "B3", "area_percent_of_strongest": "<1", "kinetic_energy_and_motion": "F 98%"}, {"frequency_cm-1": 294, "symmetry": "B1", "area_percent_of_strongest": "<1", "kinetic_energy_and_motion": "F 96%"}, {"frequency_cm-1": 294, "symmetry": "B2", "area_percent_of_strongest": "<1", "kinetic_energy_and_motion": "F 97%"}, {"frequency_cm-1": 310, "symmetry": "A", "area_percent_of_strongest": 5, "kinetic_energy_and_motion": "F 86%"}, {"frequency_cm-1": 311, "symmetry": "B3", "area_percent_of_strongest": 2, "kinetic_energy_and_motion": "F 86%"}, {"frequency_cm-1": 395, "symmetry": "B2", "area_percent_of_strongest": "<1", "kinetic_energy_and_motion": "F 94%"}, {"frequency_cm-1": 396, "symmetry": "B1", "area_percent_of_strongest": 2, "kinetic_energy_and_motion": "F 94%"}, {"frequency_cm-1": 422, "symmetry": "B2", "area_percent_of_strongest": "<1", "kinetic_energy_and_motion": "F 92%"}, {"frequency_cm-1": 423, "symmetry": "B1", "area_percent_of_strongest": "<1", "kinetic_energy_and_motion": "F 91%"}, {"frequency_cm-1": 429, "symmetry": "A", "area_percent_of_strongest": 1, "kinetic_energy_and_motion": "F 78%, Be 22%"}, {"frequency_cm-1": 430, "symmetry": "B3", "area_percent_of_strongest": "<1", "kinetic_energy_and_motion": "F 78%, Be 21%"}, {"frequency_cm-1": 456, "symmetry": "A", "area_percent_of_strongest": 100, "kinetic_energy_and_motion": "F 85%, Be 15%"}, {"frequency_cm-1": 460, "symmetry": "B3", "area_percent_of_strongest": "<1", "kinetic_energy_and_motion": "F 85%, Be 15%"}, {"frequency_cm-1": 604, "symmetry": "B2", "area_percent_of_strongest": "<1", "kinetic_energy_and_motion": "F 98%"}, {"frequency_cm-1": 605, "symmetry": "B1", "area_percent_of_strongest": "<1", "kinetic_energy_and_motion": "F 98%"}, {"frequency_cm-1": 624, "symmetry": "A", "area_percent_of_strongest": 3, "kinetic_energy_and_motion": "Be 64%, F 36%; stretches Be–F"}, {"frequency_cm-1": 624, "symmetry": "B3", "area_percent_of_strongest": "<1", "kinetic_energy_and_motion": "Be 64%, F 36%; stretches Be–F"}, {"frequency_cm-1": 730, "symmetry": "B2", "area_percent_of_strongest": "<1", "kinetic_energy_and_motion": "Be 91%; stretches Be–F"}, {"frequency_cm-1": 732, "symmetry": "B1", "area_percent_of_strongest": "<1", "kinetic_energy_and_motion": "Be 90%; stretches Be–F"}, {"frequency_cm-1": 801, "symmetry": "B1", "area_percent_of_strongest": "<1", "kinetic_energy_and_motion": "Be 79%, F 21%; stretches Be–F"}, {"frequency_cm-1": 851, "symmetry": "A", "area_percent_of_strongest": 23, "kinetic_energy_and_motion": "Be 78%, F 22%; stretches Be–F"}, {"frequency_cm-1": 853, "symmetry": "B3", "area_percent_of_strongest": "<1", "kinetic_energy_and_motion": "Be 78%, F 22%; stretches Be–F"}, {"frequency_cm-1": 870, "symmetry": "B2", "area_percent_of_strongest": "<1", "kinetic_energy_and_motion": "Be 78%, F 22%; stretches Be–F"}, {"frequency_cm-1": 922, "symmetry": "A", "area_percent_of_strongest": "<1", "kinetic_energy_and_motion": "Be 81%, F 19%; stretches Be–F"}, {"frequency_cm-1": 931, "symmetry": "B3", "area_percent_of_strongest": "<1", "kinetic_energy_and_motion": "Be 81%, F 19%; stretches Be–F"}, {"frequency_cm-1": 940, "symmetry": "B1", "area_percent_of_strongest": "<1", "kinetic_energy_and_motion": "Be 82%, F 18%; stretches Be–F"}, {"frequency_cm-1": 944, "symmetry": "B2", "area_percent_of_strongest": "<1", "kinetic_energy_and_motion": "Be 82%, F 18%; stretches Be–F"}], "optical_modes_by_where_symmetry_allows_them": {"Raman": "15A", "Raman and infrared": "14B1 + 14B2 + 14B3"}, "mean_electronic_permittivity": 1.85}, "ground_state": {"method": "r²SCAN", "program": "dft", "energy_above_hull_meV_per_atom": 0, "magnetic_order": "none"}, "notes_on_the_results": {"notes": ["Its lines under 50 cm⁻¹ aren't counted among the strongest, in the shares or in the efficiencies. They lie close to the laser's own line, and their areas go nearly as the inverse square of an unsure frequency. As calculated, and in percent of the strongest line above 50 cm⁻¹, those areas are 2 at 20, 1 at 31, 2 at 34, 16 at 38 and under 1 at 43 cm⁻¹.", "In the vibration at 456 cm⁻¹, with the largest move of an atom taken as 0.1 Å, the first-order changes of length include +0.05 to +0.08 Å for Be–F (1.51 to 1.60 Å long, and changing most at 1.60) and −0.07 to −0.01 Å for Rb–F (2.76 to 3.31 Å long, and changing most at 2.79).", "For the three strongest lines above 50 cm⁻¹, the sites with at least 15% of the kinetic energy are: F3 (37%), F2 (35%) and Be (15%) in the A line at 456 cm⁻¹; F3 (84%) in the B1 line at 210 cm⁻¹; Be (78%) in the A line at 851 cm⁻¹. An element's sites are numbered in the structure's order.", "The polar mode at 20 cm⁻¹ is so soft that a small error in the forces would move it far.", "Polar modes are given at their transverse frequencies, with only the Raman area that is scattered within about 15 cm⁻¹ of those. Their longitudinal and oblique waves scatter at other frequencies, up to 1016 cm⁻¹, and are left out of the lines, the total and the shares."]}, "run_times": {"this_property": ["r²SCAN DFPT Γ-point phonons, permittivity and Born charges with their ground state (20 atoms, 36 k-points, further k-points of its own for the field's response): 32 s on 16 vCPUs (AMD EPYC).", "r²SCAN DFPT Raman tensors and χ⁽²⁾ with their ground state (20 atoms, 24 k-points, 40-point k-mesh for the density and further k-points of its own for the field's response): 33 s on 16 vCPUs (AMD EPYC).", "Together these used 17 vCPU-minutes."]}}